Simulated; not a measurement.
{"formula": "K4HfS4", "space_group": "P-1", "property": "electric field gradients and quadrupole couplings", "method": {"name": "r²SCAN+rVV10", "program": "dft", "known_error": "In our tests on 74 crystals, 83 quadrupole couplings of various elements lay typically 10% from the measured ones, and within 25% four times in five, though small ones can be far off."}, "notes": ["The gradients are for atoms at rest. Vzz is the tensor's principal value of largest size. A coupling is the size of eQVzz/h, for the isotope's tabulated quadrupole moment Q (Stone, IAEA, INDC(NDS)-0833, 2021). A site's number counts its element's sites in the structure's order.", "Spin–orbit coupling is left out, which can move the gradients at and beside Hf. In our tests it moved some heavy elements' by next to nothing, and Bi's in Bi₂Se₃ by over half.", "The remaining notes are on the crystal's structure and ground state.", "The gap in r²SCAN+rVV10 is typically 20 to 30% too narrow, by our tests."], "caution": "Some of these results are doubtful; see the notes after them.", "structure": {"cell": {"a": 7.538, "b": 7.901, "c": 10.595, "alpha": 74.2, "beta": 82.62, "gamma": 68.95}, "sites": [["K", "2i", 0.2114, 0.0074, 0.0612], ["K", "2i", 0.2153, 0.7201, 0.443], ["K", "2i", 0.2797, 0.5391, 0.8612], ["K", "2i", 0.2708, 0.0488, 0.652], ["Hf", "2i", 0.2397, 0.3457, 0.2548], ["S", "2i", 0.0453, 0.1531, 0.3196], ["S", "2i", 0.0458, 0.6664, 0.1707], ["S", "2i", 0.4226, 0.3153, 0.4306], ["S", "2i", 0.4715, 0.2209, 0.0987]], "relaxed_in": "r²SCAN+rVV10", "starting_structure": "a guess, made by putting other elements into another crystal's structure, and relaxing or resizing it with learned potentials"}, "values": {"sites": {"K1": {"Vzz_1e21_V_per_m2": 2.17, "asymmetry": 0.41, "Vzz_axis": "at 77° to its shortest bond (to S)", "isotope": "39K", "quadrupole_coupling_size_MHz": 3.16, "highest_NQR_line_MHz": 1.62}, "K2": {"Vzz_1e21_V_per_m2": -2.55, "asymmetry": 0.7, "Vzz_axis": "towards a neighbouring S", "isotope": "39K", "quadrupole_coupling_size_MHz": 3.72, "highest_NQR_line_MHz": 2.01}, "K3": {"Vzz_1e21_V_per_m2": 2.8, "asymmetry": 0.74, "Vzz_axis": "at 89° to its shortest bond (to S)", "isotope": "39K", "quadrupole_coupling_size_MHz": 4.09, "highest_NQR_line_MHz": 2.22}, "K4": {"Vzz_1e21_V_per_m2": 1.36, "asymmetry": 0.62, "Vzz_axis": "at 85° to its shortest bond (to S)", "isotope": "39K", "quadrupole_coupling_size_MHz": 1.99, "highest_NQR_line_MHz": 1.05}, "Hf": {"Vzz_1e21_V_per_m2": 6.62, "asymmetry": 0.58, "isotope": "177Hf", "quadrupole_coupling_size_MHz": 539, "highest_NQR_line_MHz": 112}, "S1": {"Vzz_1e21_V_per_m2": 1.17, "asymmetry": 0.53, "isotope": "33S", "quadrupole_coupling_size_MHz": 1.96, "highest_NQR_line_MHz": 1.02}, "S2": {"Vzz_1e21_V_per_m2": -1.2, "asymmetry": 0.7, "isotope": "33S", "quadrupole_coupling_size_MHz": 2.01, "highest_NQR_line_MHz": 1.08}, "S3": {"Vzz_1e21_V_per_m2": 1.42, "asymmetry": 0.72, "isotope": "33S", "quadrupole_coupling_size_MHz": 2.38, "highest_NQR_line_MHz": 1.29}, "S4": {"Vzz_1e21_V_per_m2": -0.82, "asymmetry": 0.87, "isotope": "33S", "quadrupole_coupling_size_MHz": 1.38, "highest_NQR_line_MHz": 0.77}}}, "ground_state": {"method": "r²SCAN+rVV10", "program": "dft", "energy_above_hull_meV_per_atom": 0, "magnetic_order": "none"}, "notes_on_the_results": {"notes": ["Where the asymmetry is near 1, Vzz's sign and axis say little."]}, "run_times": {"this_property": ["r²SCAN+rVV10 single point with electric field gradients (18 atoms, 75 k-points): 22 s on 16 vCPUs (Intel Xeon)."]}}